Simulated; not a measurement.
{"formula": "NaCdAs", "space_group": "Pnma", "property": "point defect", "of": {"defect": "O on As's site"}, "method": {"name": "HSE06 supercell at one k-point, with the atoms held where r²SCAN left them after a search in PBEsol, and corrected for its size", "program": "VASP 6.6.1, with our DFT code for the band gap and the permittivities, and pydefect 0.10.1 for the correction", "known_error": "Twenty donors' levels were 0.13 eV from measured ones on average, but the eight deeper than 0.1 eV were 0.3 off and the worst 1.2; those tests had no host whose gap r²SCAN closes."}, "notes": ["Charges from +1 to −3 were calculated, in a supercell of 48 atoms whose images lie 11.1 Å apart. There, at one mean-value k-point, away from Γ, VASP relaxed 22 defect structures with PBEsol, and then, with r²SCAN, the best at each charge that the defect held. A relaxation stops, often at its first step in the second functional, once it is predicted to gain under 4 meV more in the first or 8 meV in the second, and that gain is counted. One that runs out of steps may have up to 50 meV left. The size correction (after Kumagai and Oba) uses a static permittivity of 22, from our DFT code's perturbation theory with r²SCAN. That functional gives this crystal a direct gap of only 0.09 eV, so the permittivity is a rough one, from a coarse k-mesh that avoids the points of high symmetry.", "A shallow level's depth isn't the hybrid's own, since the model takes its mass and permittivity from the study in r²SCAN."], "caution": "Some of these results are doubtful; see the notes after them.", "structure": {"cell": {"a": 7.549, "b": 4.461, "c": 8.071}, "sites": [["Na", "4c", 0.018, 0.25, 0.1741], ["Cd", "4c", 0.1507, 0.25, 0.5749], ["As", "4c", 0.2782, 0.25, 0.8912]], "relaxed_in": "r²SCAN", "starting_structure": "a measured one from the Crystallography Open Database"}, "values": {"host_band_gap_eV": 0.23, "stable_charges": [1, 0], "transition_levels": [{"charges": "+1/0", "above_valence_band_eV": 0.23, "below_conduction_band_eV": 0.0, "kind": "shallow donor"}]}, "ground_state": {"method": "r²SCAN", "program": "our DFT code", "energy_above_hull_meV_per_atom": 0, "magnetic_order": "none"}, "notes_on_the_results": {"notes": ["VASP then ran HSE06 on two of the defect's structures and on the perfect cell, with the atoms held. Those are the states that were stable in r²SCAN or might become so, and the hybrid hasn't tested any other charge. The valence-band top is the perfect cell's highest level, moved by r²SCAN's step from its k-point to the true top, and the gap of 0.2 eV is HSE06's by our DFT code.", "As the Fermi level rises through the gap, the defect's charge goes from +1 to 0. (+1/0) is shallow: no deeper state of its electron was found, and a hydrogen-like model with a calculated band mass of 0.056 free-electron masses binds it by under 0.01 eV. No negative state was found to be stable in the gap.", "Counting from the valence-band top, the study from r²SCAN's energies, in the same gap, has (+1/0) shallow, under 0.01 eV from the conduction-band bottom by a hydrogen-like model.", "At a charge of +1, it has 3 Cd at 2.33 to 2.45 Å and 3 Na at 2.39 to 3.12 Å, where As had 4 Cd at 2.73 to 2.82 Å and 5 Na at 3.01 to 3.23 Å (of which 2 Na are now 3.66 to 3.75 Å away and 1 Cd is now 3.65 Å away), and lies 0.5 Å off the site.", "With so narrow a gap in r²SCAN the bands are far from parabolic, so the band mass is rough, and so is a shallow level's depth. Only the nearest neighbours are listed, so longer bonds may be left out.", "The remaining notes are on the crystal's structure and ground state.", "Learned potentials relaxed some other structures of this formula and put them higher, and DFT didn't calculate them, so one may still be lower.", "In r²SCAN, a gap as narrow as this crystal's is often half the real one, or less."]}, "run_times": {"this_property": ["Our DFT code, r²SCAN single point (12 atoms, 45 k-points): 13 s on 4 vCPUs (AMD EPYC).", "Our DFT code, HSE06 single point (12 atoms, 54 k-points): 41 s on 16 vCPUs (AMD EPYC).", "Our DFT code, HSE06 single point with band energies, 2 runs (12 atoms, 54 k-points, bands at 4 k-points): 80 to 98 s each on 16 vCPUs (AMD EPYC).", "Our DFT code, r²SCAN single point with band energies (12 atoms, 72 k-points, bands at 4 k-points): 19 s on 4 vCPUs (Intel Xeon).", "Our DFT code, r²SCAN DFPT permittivity and Born charges with their ground state (12 atoms, 45 k-points): 3.4 min on 16 vCPUs (AMD EPYC).", "Our DFT code, r²SCAN DFPT Γ-point phonons with their ground state (12 atoms, 45 k-points): 11 min on 16 vCPUs (AMD EPYC).", "pydefect, finite-size charge corrections, 23 runs: 2 to 4 s each on 4 vCPUs, summing to 56 s.", "Its runs, timed or not, include those on the perfect crystal, and the semilocal search for the defect's structures."]}}